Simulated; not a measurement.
{"formula": "NdMn4Al8", "space_group": "I4/mmm", "property": "orbital make-up of the electronic states", "method": {"name": "r²SCAN, with Löwdin's projections of the states", "program": "our DFT code", "known_error": "In our tests on 61 crystals, our DFT code and VASP agreed within 0.05 eV on a centre and 1 point on a share nine times in ten, but another choice of orbitals often changes a share by 10 to 60% of itself, and typically moves a centre by 0.1 eV, or by 0.3 for an early metal's d and 0.7 for a metal's p."}, "notes": ["Our DFT code projects the states on free atoms' orbitals, made orthogonal by Löwdin's method, and our own script averages over energy, so counts and shares are approximate.", "A shell's centre is the mean energy of the middle 80% of its filled states, over all its element's atoms, and its marks are the means around their 10% and 90% points. Its count includes its share of the bonds, so a formally empty shell has one too.", "Energies are from the Fermi level, and states are counted down to −12 eV, or −17 for Nd 5d and Al 3p. A shell may have gaps between its marks, so its centre is a mean and needn't be a level. Weight in a distant band can pull a mark far out, and the centre too.", "Densities of states are of both spins, and are converged to about 5%, except beside narrow peaks and in dips. Those at the Fermi level are averaged over about 0.1 eV, so beside a steep edge they take in its tail.", "The rest of the states lies in shells that aren't named, such as most elements' outer s, or in no orbital, as between the atoms. Most metals' empty p shells aren't projected on, so their neighbours' counts and shares take in part of that weight.", "The d shell of Nd is wide enough to take in part of the neighbours' states, so its weight in the filled states and at the Fermi level can be too high.", "The remaining notes are on the crystal's structure and ground state.", "Nd is calculated as trivalent, with its 4f electrons held in the core, so their moment and levels are left out. Its PAW file is pslibrary's, regenerated with an added f projector that was set by agreement with VASP.", "A non-collinear magnetic order, of which none was calculated, may be lower.", "r²SCAN can give a metal moments that are too large, or that the real one lacks, and can choose the wrong order."], "caution": "The crystal's structure or ground state is in some doubt; see the notes after the results.", "values": {"filled_shells": {"Nd 5d": {"electrons_per_atom": 2.6, "centre_eV": -2.5, "lower_mark_eV": -5.9, "upper_mark_eV": -0.6}, "Mn 3d": {"electrons_per_atom": 5.8, "centre_eV": -2.44, "lower_mark_eV": -4.1, "upper_mark_eV": -0.6}, "Al 3p": {"electrons_per_atom": 2.3, "centre_eV": -3.56, "lower_mark_eV": -7.5, "upper_mark_eV": -0.9}}, "states_at_the_fermi_level_per_eV_per_atom": 0.32, "mean_states_per_eV_per_atom_in_ranges_from_the_fermi_level": {"−1.5 to 0 eV": 0.59, "−0.3 to 0 eV": 0.49, "0 to 0.3 eV": 0.35, "0 to 1.5 eV": 0.56}, "shares_at_the_fermi_level_percent": {"Mn 3d": 51, "Al 3p": 27, "Nd 5d": 7, "the rest": 15}, "states_at_the_fermi_level_per_eV_per_atom_of_its_element": {"Nd 5d": 0.31, "Mn 3d": 0.54, "Al 3p": 0.14}}, "structure": {"cell": {"a": 8.976, "c": 5.118}, "sites": [["Nd", "2a", 0, 0, 0], ["Mn", "8f", 0.25, 0.25, 0.25], ["Al", "8i", 0.3444, 0, 0], ["Al", "8j", 0.2762, 0.5, 0]], "relaxed_in": "r²SCAN", "starting_structure": "a calculated one from the Materials Project"}, "ground_state": {"method": "r²SCAN", "program": "our DFT code", "energy_above_hull_meV_per_atom": 9, "magnetic_order_without_4f_moments": "antiferromagnetic"}, "notes_on_the_results": {"notes": ["Within 1.5 eV of the Fermi level the density of states, per eV and atom and averaged over about 0.1 eV, is highest (0.75) at +1.15 eV. Within 1.5 eV of the Fermi level it is lowest (0.30) at +0.10 eV.", "The remaining notes are on the crystal's structure and ground state.", "Against the structure on which the magnetic orders were first compared, the lowest one's relaxation strains the crystal by up to 2.0% and shifts atoms by up to 0.04 Å."]}, "run_times": {"this_property": ["Our DFT code, r²SCAN single point with density of states (26 atoms, 112 k-points, 832-point k-mesh for the density of states, spin-polarised): 53 s on 16 vCPUs (AMD EPYC)."]}}